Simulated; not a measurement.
{"formula": "Ni5GeTe2", "space_group": "I4/mmm", "property": "magnetic moments under pressure", "method": {"name": "r²SCAN+rVV10, from cells of slightly less and more volume with the shape and atoms relaxed, at 0 K", "program": "dft", "known_error": "In our tests of r²SCAN on three strongly magnetic metals, the net moment's fall with pressure was within 12% of the measured one in two of them, but three times too small in YFe₂, and in 29 crystals whose d ln m/d ln V was 1 or more, another meta-GGA found no magnetic order in half, and typically differed by a factor of two in the rest."}, "notes": ["Its molecules, chains or layers are only weakly bound to one another, so the modulus, and any slope per GPa, is rough.", "The values leave out spin–orbit coupling."], "caution": "The crystal's structure or ground state is in some doubt; see the notes after the results.", "values": {"log_moment_slope_with_log_volume": 5.01, "hydrostatic_bulk_modulus_GPa": 48.7}, "structure": {"cell": {"a": 3.64, "c": 19.217}, "sites": [["Ni", "2a", 0, 0, 0], ["Ni", "8g", 0, 0.5, 0.0868], ["Ge", "2b", 0, 0, 0.5], ["Te", "4e", 0, 0, 0.175]], "relaxed_in": "r²SCAN+rVV10", "starting_structure": "a guess, made by putting other elements into another crystal's structure, and relaxing or resizing it with learned potentials"}, "ground_state": {"method": "r²SCAN+rVV10", "program": "dft", "energy_above_hull_meV_per_atom": 0, "magnetic_order": "antiferromagnetic", "kind_of_order_is_decided_in_this_method": false}, "notes_on_the_results": {"notes": ["With 2% less and more volume (steps of 0.02 in ln V), and the shape and atoms relaxed, in the same magnetic order, the pressure changes by +1.10 and −0.84 GPa, which is a bulk modulus of 48.7 GPa. Each 1% of volume changes a by 0.17% and c by 0.65%.", "The integral of the spin density's size, which is 0.11 μB per atom, changes by −10.97% when squeezed and by +9.08% when stretched, so d ln m/d ln V is 5.01.", "The remaining notes are on the crystal's structure and ground state.", "The magnetic order is undecided, since the lowest states are too close to rank with confidence. Only some starts reach its moments, and DFT often gives such a metal moments that the real one lacks, so this one's may not be real.", "The moments vanish in a run with spin–orbit coupling, so the magnetic order that is given may exist only without it."]}, "run_times": {"this_property": ["r²SCAN+rVV10 relaxation in a fixed cell, 5 runs (8 atoms, 675 k-points, spin-polarised): from 18 s (1 step) to 38 s (3 steps) on 16 vCPUs (AMD EPYC), summing to 2.3 min."]}}